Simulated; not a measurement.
{"formula": "SrAu6Ge3", "space_group": "R3", "property": "orbital make-up of the electronic states", "method": {"name": "r²SCAN, with Löwdin's projections of the states", "program": "our DFT code", "known_error": "In our tests on 61 crystals, our DFT code and VASP agreed within 0.05 eV on a centre and 1 point on a share nine times in ten, but another choice of orbitals often changes a share by 10 to 60% of itself, and typically moves a centre by 0.1 eV, or by 0.3 for an early metal's d and 0.7 for a metal's p."}, "notes": ["Our DFT code projects the states on free atoms' orbitals, made orthogonal by Löwdin's method, and our own script averages over energy, so counts and shares are approximate.", "A shell's centre is the mean energy of the middle 80% of its filled states, over all its element's atoms, and its marks are the means around their 10% and 90% points. Its count includes its share of the bonds, so a formally empty shell has one too.", "Energies are from the Fermi level, and states are counted down to −12 eV, or −17 for Ge 4s and Ge 4p. A shell may have gaps between its marks, so its centre is a mean and needn't be a level. Weight in a distant band can pull a mark far out, and the centre too.", "Densities of states are of both spins, and are converged to about 5%, except beside narrow peaks and in dips. Those at the Fermi level are averaged over about 0.1 eV, so beside a steep edge they take in its tail.", "The rest of the states lies in shells that aren't named, such as most elements' outer s, or in no orbital, as between the atoms. Most metals' empty p shells aren't projected on, so their neighbours' counts and shares take in part of that weight.", "The empty d shell of Sr is projected on for the shares, and not for the counts.", "The d shell of Sr is wide enough to take in part of the neighbours' states, so its weight at the Fermi level can be too high.", "These states are calculated without spin–orbit coupling, which would split Au 5d."], "values": {"filled_shells": {"Au 5d": {"electrons_per_atom": 9.7, "centre_eV": -4.84, "lower_mark_eV": -6.3, "upper_mark_eV": -3.4}, "Ge 4s": {"electrons_per_atom": 1.7, "centre_eV": -8.66, "lower_mark_eV": -10.9, "upper_mark_eV": -2.1}, "Ge 4p": {"electrons_per_atom": 3.0, "centre_eV": -3.69, "lower_mark_eV": -6.8, "upper_mark_eV": -0.5}}, "states_at_the_fermi_level_per_eV_per_atom": 0.41, "mean_states_per_eV_per_atom_in_ranges_from_the_fermi_level": {"−1.5 to 0 eV": 0.32, "−0.3 to 0 eV": 0.39, "0 to 0.3 eV": 0.32, "0 to 1.5 eV": 0.32}, "shares_at_the_fermi_level_percent": {"Ge 4p": 44, "Au 5d": 16, "Sr 4d": 12, "Ge 4s": 4, "the rest": 23}, "states_at_the_fermi_level_per_eV_per_atom_of_its_element": {"Sr 4d": 0.49, "Au 5d": 0.11, "Ge 4s": 0.062, "Ge 4p": 0.6}}, "structure": {"cell": {"a": 6.769, "c": 16.288}, "sites": [["Sr", "3a", 0, 0, 0], ["Au", "9b", 0.0107, 0.2592, 0.1731], ["Au", "9b", 0.1507, 0.3868, 0.3528], ["Ge", "3a", 0, 0, 0.2959], ["Ge", "3a", 0, 0, 0.5456], ["Ge", "3a", 0, 0, 0.8096]], "relaxed_in": "r²SCAN", "starting_structure": "a calculated one from the Alexandria database"}, "ground_state": {"method": "r²SCAN", "program": "our DFT code", "energy_above_hull_meV_per_atom": 100, "magnetic_order": "none"}, "notes_on_the_results": {"notes": ["Within 1.5 eV of the Fermi level the density of states, per eV and atom and averaged over about 0.1 eV, is highest (0.43) at +1.20 eV. Within 1.5 eV of the Fermi level it is lowest (0.21) at +0.80 eV."]}, "run_times": {"this_property": ["Our DFT code, r²SCAN single point with density of states, 2 runs (10 atoms, 7×7×7 k-mesh, 12×12×12 k-mesh for the density of states): 48 s to 1.7 min each on 16 vCPUs.", "Of these, the runs added for the analysis of the shells (methods run: r²SCAN) used 13 vCPU-minutes.", "Of these, the runs added for the analysis of the Fermi level (methods run: r²SCAN) used 27 vCPU-minutes.", "A calculation may also rest on runs that weren't added for it."]}}